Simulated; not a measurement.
{"formula": "La2PtAuAl6", "space_group": "P4mm", "property": "electron–phonon coupling and superconductivity", "method": {"name": "Harmonic phonons and their coupling to the electrons by linear response in PBEsol, with spin–orbit coupling, and then the isotropic Eliashberg equations, with an assumed μ* of 0.13, the conventional value (arXiv:cond-mat/9604124), which we take at the phonons' root mean square energy", "program": "dft", "known_error": "In our tests on 11 heavy superconductors it gave 0.4 to 3.4 times the measured transition temperatures, and typically 0.8 times."}, "notes": ["The mesh of phonons stands for a supercell 12 Å wide. The electrons' smearing of 0.4 eV, with which the phonons were calculated, can hide a weak charge-density wave. For the sums over the Fermi surface, the phonons and their coupling were interpolated onto a much denser mesh.", "A transition temperature of zero means that none was found down to 0.1 K.", "Our own script gets the gap at 0 K, which is Δ and not 2Δ, from the isotropic transition by Mitrović's fit, the coherence length from that gap, and the penetration depth from λ and the plasma energy, as means over directions for a crystal without defects.", "It's in PBEsol since we don't run r²SCAN's linear response with spin–orbit coupling."], "caution": "Some of these results are doubtful; see the notes after them.", "structure": {"cell": {"a": 4.364, "c": 10.838}, "sites": [["La", "1a", 0, 0, 0], ["La", "1b", 0.5, 0.5, 0.492], ["Pt", "1a", 0, 0, 0.3524], ["Au", "1b", 0.5, 0.5, 0.8563], ["Al", "1a", 0, 0, 0.5797], ["Al", "1b", 0.5, 0.5, 0.0887], ["Al", "2c", 0.5, 0, 0.2406], ["Al", "2c", 0.5, 0, 0.7334]], "relaxed_in": "r²SCAN", "starting_structure": "a guess, made by putting other elements into another crystal's structure, and relaxing or resizing it with learned potentials"}, "values": {"electron_phonon_coupling_lambda": 0.37, "lambda_by_the_element_that_moves": {"La": 0.1, "Pt": 0.05, "Au": 0.06, "Al": 0.16}, "three_lowest_branches_share_of_lambda_percent": 18, "most_strongly_coupled_share_of_the_zone_that_gives_half_of_lambda_percent": 44, "superconducting_temperature_K": 0.15, "superconducting_temperature_at_other_mu_star_K": {"0.10": 0.41, "0.16": 0}, "superconducting_temperature_anisotropic_K": 0.17, "superconducting_temperature_by_mcmillans_formula_K": 0.18, "superconducting_temperature_by_allen_and_dynes_formula_K": 0.18, "superconducting_gap_meV": 0.023, "london_penetration_depth_nm": 63, "coherence_length_nm": 3300, "sommerfeld_coefficient_with_phonon_enhancement_mJ_per_K2_per_mol_of_formula_units": 14, "states_of_both_spins_at_fermi_level_per_eV_per_atom": 0.44, "plasma_energy_eV": 3.7, "root_mean_square_fermi_speed_1e6_m_per_s": 0.49, "coupling_weighted_logarithmic_mean_phonon_energy_meV": 15, "coupling_weighted_root_mean_square_phonon_energy_meV": 22, "lambda_times_mean_square_phonon_energy_meV2": 170, "phonon_energy_below_which_half_of_lambda_lies_meV": 13, "highest_phonon_energy_meV": 44}, "ground_state": {"method": "r²SCAN", "program": "dft", "energy_above_hull_meV_per_atom": 0, "magnetic_order": "none"}, "notes_on_the_results": {"notes": ["The values aren't for the structure given, but for the one to which it relaxes again in PBEsol without spin–orbit coupling, where its volume is 1.9% smaller.", "The density of states is averaged over much less than 0.1 eV, and a mean over that range differs from it.", "The anisotropic transition temperature is from equations that let the gap vary over the Fermi surface, and follow the density of states away from the Fermi level. At a quarter of that temperature, the middle 90% of the states at the Fermi level have gaps of 0.022 to 0.031 meV, a spread of 36% of their mean. With a transition under 1 K, that spread is unsure, and isn't among the values.", "With an eighth of the points on the mesh for the Fermi surface, λ comes out within 1%, and the transition within 0.1 K. The full mesh's density of states is within 3% of the converged one. The phonons' own mesh wasn't refined. At q = (0, 0, 0.5), q = (0.5, 0, 0.5) and q = (0.5, 0.5, 0.5) in the reciprocal axes of the cell that is given, where a distortion would double the primitive cell, the phonons are merely interpolated, so an instability there could be missed."]}, "run_times": {"this_property": ["PBEsol single point, 2 runs (10 atoms): 10 s (432 k-points) and 13 s (64 k-points) on 4 vCPUs (Intel Xeon).", "PBEsol relaxation (10 atoms, 196 k-points, 6 steps): 13 s on 4 vCPUs (Intel Xeon).", "PBEsol+SOC DFPT electron–phonon coupling with its ground state, Boltzmann resistivity and Eliashberg equations (10 atoms, 216 k-points, 8-point q-mesh, 4,096-point fine k- and q-mesh): 1.8 h on 60 vCPUs (Intel Xeon).", "Together these used 109 vCPU-hours."]}}